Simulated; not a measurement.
{"title": "A matched pair for the selective deposition of HfO₂: HfCl₄, with no inhibitor, on NH-covered TaN and on SiO₂", "precursor": "HfCl₄ [hafnium tetrachloride]", "series": ["Selective deposition: HfCl₄ [hafnium tetrachloride], with no inhibitor, on two surfaces. The first is each member in turn, and the second is amorphous SiO₂ with 4.1 OH per nm²", "Selective deposition: each precursor, with no inhibitor, on two surfaces. The first is θ-TaN(0001), with a full layer of NH in the places of the next N, and the second is amorphous SiO₂ with 4.1 OH per nm²"], "method": "Plane-wave PAW DFT, on periodic slabs. Learned potentials quenched any glass and proposed the poses and paths, and r²SCAN+rVV10 refined the lowest, so it gives the structures, bond lengths and charges. The other functionals' energies are single points on those structures, with hybrids only where the slab has a gap. A lower pose or path may exist, and only a few sorts of first reaction were searched.", "known_errors": "Such calculations failed our test of whether they predict a measured selectivity. A kinetic rule, which we fixed beforehand, turned their energies into a call of growth on one surface, on the other, or with no selectivity. It was right for 22 of 50 published cases (44%), where always saying “no selectivity” is right for 25. Of the 25 selective cases it got 6 and had 3 backwards, and it called 9 of the other 25 selective. Where all the functionals agreed it was right for 19 of 38. On 24 further cases it got 11, as does that same guess. This tests the slabs, the energies and that rule together, and says nothing of any one energy's accuracy. The simpler comparisons of rates that are given here weren't tested themselves, and neither they nor the methods' agreement should be read as a forecast of whether or where a film grows. Each surface is one small, ideal patch, which is taken to stay as it is. A rate is that of the most reactive site that was found, however scarce, so a face with few such sites can seem as reactive as one with many. Steps, grain boundaries, dirt, later reactions, the precursor's decomposition in the gas and the growth of nuclei are left out, so a ratio of first steps' rates isn't a film's selectivity. This method's transition states missed our check against measurements: r²SCAN+rVV10 put 18 of 19, mostly of small molecules on silicon and metals, lower against the gas than experiments do, and was off by 0.38 eV on average (76% of their mean size, or 3.7 decades in a rate at 250 °C), and rev-vdW-DF2 by 0.30 eV (59%). A second check judged r²SCAN+rVV10's mean errors by pass marks that we fixed beforehand. Its measurements are mostly of small molecules, and its desorptions mostly of weakly bound ones, near 200 K. The 55 free-energy barriers to desorption from metals were 22% off, mostly too high, which passes, but is no better than guessing one value for all (rev-vdW-DF2 was 30% off, mostly too low, and misses). Without Au and Ag r²SCAN+rVV10's error is 32%, which would miss. The 31 on bare oxides and graphite were 18% off, which passes (rev-vdW-DF2 was 29% off, and misses). The 20 prefactors of desorption were 1.5 decades off, mostly too high, which only just passes, but is no better than guessing one value for all. The 16 free-energy barriers to a first reaction on metals were 26% off, mostly too low, which misses (rev-vdW-DF2 was 26% off, mostly too low, and misses). The 14 free-energy barriers to a layer's decomposition on metals were 51% off, mostly too high, which misses, and is no better than guessing one value for all (rev-vdW-DF2 was 50% off, and misses). The worst was four times too high, in a perfect layer that left its fragments no free site, and 3 more layers gave no value. The 10 chances that a precursor reacts at a collision were 4.2 decades off, too high in 8, which misses, and is no better than guessing one value for all (rev-vdW-DF2 was 4.0 decades off, too high in 8, and misses). About half of those references are our estimates from the dose that saturates a face, whereas the calculation is for its best site. The 12 chances that H₂ or CH₄ reacts at a collision with a metal were 1.6 decades off, too high in 12, which passes (rev-vdW-DF2 was 1.0 decades off, too high in 10, and passes). The 43 full layers' densities were 27% off, which misses. On metals the outcome was right for 42 of 43 molecules that react on heating, and 18 of 27 that leave whole, which misses. Another 5 of its slowest cases hadn't ended. No rate was checked for a precursor of Mo, Ru or Hf, on a native oxide, or for any precursor on a layer. The SiO₂ slab isn't in its lowest form. The values here count from the slab as it was prepared, unless they say otherwise.", "definitions": "Energies are electronic ones, in eV, with no zero-point term. A binding energy, a top and a reaction energy count from the surface and the molecule apart, and are negative where they lie lower. A reaction's top is its highest saddle, or what stands in for one, and its products may lie higher still. Its barrier is that top above the whole molecule's bound state, as it's given. No barrier was searched between that state and the gas or a path's start, so the desorption barrier is taken as the binding's size. A reaction's values are those of the site where its path was followed, and its product may lie lower at another. A table of the fastest reaction's rates takes each method's own fastest at each temperature. A star marks what is bound to the surface, and ·H a molecule or ligand that has taken up a hydrogen.", "rates": {"about": "Rates are by transition-state theory, from each named method's energies on r²SCAN+rVV10's structures, with a value for each temperature. The spread is the range of the methods' logarithms. rev-vdW-DF2 and optB88-vdW are close kin, so their agreement shows little. Gases are ideal, with their translation, rigid rotation, symmetry number and spin. Calculated vibrations are r²SCAN+rVV10's harmonic ones, of the whole molecule and of the surface's light atoms that it engages. A small imaginary one counts as real, and any under 50 cm⁻¹ is raised to that. Every site is taken to cover 0.2 nm², to match the calculated one, to ignore its neighbours and to trap each molecule that strikes it while it's empty. Desorption follows from that by detailed balance. “At once” marks a constant over kT/h, about 10¹³ s⁻¹, where this theory fails and no spread is given. A reaction's rate is how fast an unreacted site is converted for good, if that were its only reaction. A product can fall back until its by-product leaves, or until a further step uses it up, which is assumed to take a second. Only the time that a site spends unreacted is counted, so a rate can exceed that step's. The rate includes the wait for a molecule, so it can't exceed the collisions, and methods that all reach that limit may still differ on the barrier. Tunnelling, other conformers and a weakly bound molecule's free gliding are left out, so the spread isn't the whole error. These are single steps on an ideal face, and not rates of growth.", "celsius": [150, 250, 350], "pressures_Pa": {"precursor": 10}}, "surfaces": {"NH-covered TaN": {"is": "θ-TaN(0001), with a full layer of NH in the places of the next N", "note": "θ-TaN has the structure of WC, and isn't the usual hexagonal phase, ε. Barrier films are mostly cubic or amorphous. The full, ordered layer is an idealised ending.", "work_function_eV": {"r²SCAN+rVV10": 2.92}}, "SiO₂": {"is": "amorphous SiO₂ with 4.1 OH per nm²", "note": "This is one patch of 1.5 nm² of one glass, whose sites differ from each other and from other patches'. It has strained small rings, and hollows about 5 Å deep.", "slab's_band_edges_from_the_vacuum_eV": {"r²SCAN+rVV10": {"highest_filled": -8.15, "lowest_empty": -1.93}, "HSE06-D3(BJ)": {"highest_filled": -9.09, "lowest_empty": -1.75}}}}, "precursor_on_the_clean_surfaces": {"NH-covered TaN": {"cell": "0.89 nm², 108 atoms before the gas, 3×3 k-points and 510 eV", "doubts": ["Some of these results are doubtful; see the notes after them."], "whole_molecule": {"held_by": "2 bonds between its Hf and the face's N and 7 hydrogen bonds between its Cl and the face's H", "shortest_distances_Å": {"its Hf to the face's N": 2.28, "its Cl to the face's H": 2.3}, "its_most_stretched_bond": "Hf–Cl, by 7%", "bader_charge_of_the_bound_molecule_e": -0.19, "binding_energy_eV": {"r²SCAN+rVV10": -1.53, "rev-vdW-DF2": -1.15, "optB88-vdW": -1.26, "spread": "0.38 eV (25%)"}, "vibrations": "calculated", "desorption": {"log10_prefactor_per_second_at_250_C": 17.6, "log10_rate_constant_per_second": {"r²SCAN+rVV10": [0.4, 3.7, 5.9], "rev-vdW-DF2": [4.9, 7.4, 9.0], "optB88-vdW": [3.6, 6.3, 8.1], "spread": [4.5, 3.7, 3.1]}}}, "fastest_reaction_by_r²SCAN+rVV10_at_250_C": {"equation": "N–H* + HfCl₄ → N–HfCl₃* + HCl", "sort": "exchange of its Cl with the face's N–H", "lengths_at_its_top_Å": {"N–H, parting": 1.43, "H–Cl, forming": 1.49, "Hf–N, forming": 2.19}, "barrier_eV": {"r²SCAN+rVV10": 0.44, "rev-vdW-DF2": 0.42, "optB88-vdW": 0.47, "spread": "0.05 eV (11%)"}, "top_eV": {"r²SCAN+rVV10": -1.09, "rev-vdW-DF2": -0.73, "optB88-vdW": -0.8, "spread": "0.36 eV (33%)"}, "reaction_energy_with_the_by_product_in_the_gas_eV": {"r²SCAN+rVV10": -1.14, "rev-vdW-DF2": -0.83, "optB88-vdW": -0.89, "spread": "0.31 eV (27%)"}, "desorption_barrier_of_the_by_product_eV": {"r²SCAN+rVV10": 0.46, "rev-vdW-DF2": 0.41, "optB88-vdW": 0.46, "spread": "0.05 eV (11%)"}, "vibrations": "calculated", "log10_prefactor_per_second_at_250_C": 13.0}, "log10_rate_of_the_fastest_reaction_per_site_per_second": {"r²SCAN+rVV10": [4.2, 4.1, 4.1], "rev-vdW-DF2": [4.2, 4.1, 4.1], "optB88-vdW": [4.2, 4.1, 4.1], "spread": [0.0, 0.0, 0.0]}, "notes_on_the_results": {"doubts": ["The single point of the bound molecule, whose energy is the one used, lies 0.06 eV below the run that made its structure, so the two are probably in different electronic states."]}}, "SiO₂": {"cell": "1.45 nm², 101 atoms before the gas, 1×1 k-points and 540 eV", "whole_molecule": {"held_by": "2 bonds between its Hf and the face's O and 2 hydrogen bonds between its Cl and the face's H", "shortest_distances_Å": {"its Hf to the face's O": 2.32, "its Cl to the face's H": 2.36}, "its_most_stretched_bond": "Hf–Cl, by 6%", "bader_charge_of_the_bound_molecule_e": -0.04, "binding_energy_eV": {"r²SCAN+rVV10": -1.32, "rev-vdW-DF2": -1.03, "optB88-vdW": -1.28, "HSE06-D3(BJ)": -1.36, "ωB97M-V": -1.44, "spread": "0.41 eV (31%)"}, "vibrations": "calculated", "desorption": {"log10_prefactor_per_second_at_250_C": 17.4, "log10_rate_constant_per_second": {"r²SCAN+rVV10": [3.0, 5.7, 7.6], "rev-vdW-DF2": [6.4, 8.5, 9.9], "optB88-vdW": [3.5, 6.2, 8.0], "HSE06-D3(BJ)": [2.5, 5.4, 7.3], "ωB97M-V": [1.6, 4.6, 6.7], "spread": [4.8, 3.9, 3.2]}}}, "fastest_reaction_by_r²SCAN+rVV10_at_250_C": {"equation": "O–H* + HfCl₄ → O–HfCl₃* + HCl", "sort": "exchange of its Cl with the face's O–H", "lengths_at_its_top_Å": {"O–H, parting": 1.39, "H–Cl, forming": 1.43, "Hf–O, forming": 2.1}, "barrier_eV": {"r²SCAN+rVV10": 0.59, "rev-vdW-DF2": 0.57, "optB88-vdW": 0.59, "HSE06-D3(BJ)": 0.63, "ωB97M-V": 0.72, "spread": "0.15 eV (25%)"}, "top_eV": {"r²SCAN+rVV10": -0.73, "rev-vdW-DF2": -0.47, "optB88-vdW": -0.69, "HSE06-D3(BJ)": -0.73, "ωB97M-V": -0.72, "spread": "0.26 eV (36%)"}, "reaction_energy_with_the_by_product_in_the_gas_eV": {"r²SCAN+rVV10": -0.56, "rev-vdW-DF2": -0.43, "optB88-vdW": -0.59, "HSE06-D3(BJ)": -0.66, "ωB97M-V": -0.67, "spread": "0.24 eV (43%)"}, "desorption_barrier_of_the_by_product_eV": {"r²SCAN+rVV10": 0.5, "rev-vdW-DF2": 0.4, "optB88-vdW": 0.49, "HSE06-D3(BJ)": 0.43, "ωB97M-V": 0.49, "spread": "0.10 eV (20%)"}, "vibrations": "calculated", "log10_prefactor_per_second_at_250_C": 12.5}, "log10_rate_of_the_fastest_reaction_per_site_per_second": {"r²SCAN+rVV10": [4.2, 4.1, 4.0], "rev-vdW-DF2": [4.1, 3.7, 3.1], "optB88-vdW": [4.2, 4.1, 4.0], "HSE06-D3(BJ)": [4.2, 4.1, 4.0], "ωB97M-V": [4.1, 4.1, 4.0], "spread": [0.1, 0.4, 0.9]}}}, "comparison": {"about": "These are calculated steps on ideal slabs, and no forecast of whether or where a film grows, even where the methods agree. A rule that we built on such steps called 22 of 50 published cases of selective deposition rightly (44%), where always saying “no selectivity” gets 25. What follows comes from the same states as the rates above. The precursor's uptake is how often an empty site gains it for at least a second. Where the bound molecule stays that long, every collision is assumed to count, less any that a calculated saddle before that state turns back. Otherwise it's the collisions times the chance of its likeliest reaction that leaves its central atom there. It has a range where a product can fall back or carry that atom off, or where the whole molecule, if it ignored its neighbours, would fill most sites but leaves within a second, as the further step that uses that state up takes a second or no time. Where r²SCAN+rVV10 has a by-product leave within that second, its calculated exit is the further step, and gives no range.", "log10_of_the_precursor's_uptake_on_NH-covered TaN_over_that_on_SiO₂": {"r²SCAN+rVV10": [0.0, 0.0, 0.0], "rev-vdW-DF2": [0.1, 0.4, 1.0], "optB88-vdW": [0.0, 0.0, 0.1], "spread": [0.1, 0.4, 1.0]}, "at_250_C": "By r²SCAN+rVV10, on NH-covered TaN the precursor is taken up by reacting (N–H* + HfCl₄ → N–HfCl₃* + HCl), at about 10^4 s⁻¹. On SiO₂ the precursor is taken up by reacting (O–H* + HfCl₄ → O–HfCl₃* + HCl), at about 10^4 s⁻¹. Its calculated uptake is within tenfold on the two by all 3 methods. It's over 1 s⁻¹ on both by all 3 methods."}, "run_times": {"about": "Measured hours of all the calculations that this pair draws on, most of which other records share. A card is a GPU.", "programs": ["dft", "dft", "PET-MAD-S 1.6.0", "simple-dftd3 1.7"], "r²SCAN+rVV10": {"core_hours": 652.92}, "rev-vdW-DF2": {"core_hours": 26.01}, "optB88-vdW": {"core_hours": 47.32}, "HSE06-D3(BJ)": {"core_hours": 0.09, "card_hours": 0.02}, "ωB97M-V": {"core_hours": 0.2, "card_hours": 0.05}, "searches, and other runs": {"core_hours": 100.99, "card_hours": 0.03}}}